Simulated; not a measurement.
{"formula": "Cu2ZnO3", "space_group": "Pmmn", "property": "magnetic ordering temperature, exchange couplings and magnons", "method": {"name": "r²SCAN linear response, with a classical Monte Carlo", "program": "The DFT code and UppASD 6.0.2"}, "notes": ["The spins are turned slightly, with all the electrons free to relax, and the energy is mapped on E = −Σ J e·e over pairs of unit vectors, so a positive J favours parallel spins.", "The magnons are from linear spin-wave theory without anisotropy.", "The response leaves out the U with which the crystal was relaxed.", "The Curie–Weiss temperature is much rougher than an ordering temperature, and can have the wrong sign where couplings compete.", "A coupling's neighbours are the number of such pairs that an atom of its first site has, on average.", "With the same couplings, quantum spins S would have mean-field and Curie–Weiss temperatures (S + 1)/S times as large as these classical ones.", "An element's sites are numbered as they come in the structure.", "The remaining notes are on the crystal's structure and ground state.", "In our tests on ten oxides and oxychlorides of divalent Cu, the gap in r²SCAN with a U missed measured ones by 0.4 eV on average, and was from 1.0 too narrow to 0.4 too wide.", "r²SCAN+U can choose the wrong magnetic order, or give one to a crystal that really has none."], "structure": {"origin_choice": 2, "cell": {"a": 3.928, "b": 9.493, "c": 3.275}, "sites": [["Cu", "4e", 0.25, 0.5853, 0.1854], ["Zn", "2a", 0.25, 0.25, 0.3192], ["O", "2b", 0.25, 0.75, 0.5326], ["O", "4e", 0.25, 0.0912, 0.8796]], "relaxed_in": "r²SCAN+U (U = 3 eV on Cu)", "starting_structure": "a calculated one from the Open Quantum Materials Database"}, "values": {"neel_temperature_K": 158, "mean_field_temperature_K": 389, "curie_weiss_temperature_K": -237, "model_keeps_the_order": true, "magnon_bandwidth_meV": 307, "fastest_magnon_speed_km_per_s": 140, "slowest_magnon_speed_km_per_s": 27, "mean_spins_with_what_they_induce_μB": {"Cu": 0.78}, "chief_couplings": [{"pair": "Cu–Cu", "distance_Å": 2.82, "neighbours": 2, "spins": "half opposed", "J_meV": 4.0}, {"pair": "Cu–Cu", "distance_Å": 3.13, "neighbours": 1, "spins": "parallel", "J_meV": 4.4}, {"pair": "Cu–Cu", "distance_Å": 3.28, "neighbours": 2, "spins": "half opposed", "J_meV": -0.3}, {"pair": "Cu–Cu", "distance_Å": 3.28, "neighbours": 2, "spins": "parallel", "J_meV": -0.18}, {"pair": "Cu–Cu", "distance_Å": 3.93, "neighbours": 2, "spins": "opposed", "J_meV": -41.9}, {"pair": "Cu–Cu", "distance_Å": 4.53, "neighbours": 2, "spins": "parallel", "J_meV": 2.8}, {"pair": "Cu–Cu", "distance_Å": 7.85, "neighbours": 2, "spins": "parallel", "J_meV": 3.0}, {"pair": "Cu–Cu", "distance_Å": 7.85, "neighbours": 4, "spins": "half opposed", "J_meV": 0.0}]}, "ground_state": {"method": "r²SCAN+U", "program": "dft", "energy_above_hull_meV_per_atom": 52, "magnetic_order": "antiferromagnetic"}, "notes_on_the_results": {"notes": ["In this calculation it is an insulator. The moment on O1 (0.14 μB) counts as induced, and not as a spin. Induced moments are by Hirshfeld's partitioning.", "All of one atom's couplings add up to: Cu +101 meV. In such a sum each counts as positive where it favours this order. The model fades them out between 7 and 14 Å, and each sum is of the faded ones, though the chief couplings are given whole. In the model, parallel spins lie 81 meV per spin above this order, with the structure held.", "In the model this order is stable against every small turn, so no spiral, canting or other order lies lower.", "The response is on a k-mesh of 72 points, with a smearing of 0.05 eV.", "On Cu, r²SCAN's magnons are probably too high, as Sr₂CuO₂Cl₂'s are by nearly half."]}, "run_times": {"this_property": ["r²SCAN single point (24 atoms, 60 k-points, spin-polarised, light settings): 35 s on 16 vCPUs (AMD EPYC).", "r²SCAN single point with exchange couplings (24 atoms, 72 k-points, spin-polarised): 2.9 min on 16 vCPUs (Intel Xeon).", "UppASD, classical Heisenberg Monte Carlo temperature scan with the model's ground state and spin waves (8 spins and 1,524 couplings per cell, supercells of some thousands of spins): 5.0 min on 2 vCPUs (AMD EPYC).", "Together these used 66 vCPU-minutes."]}}